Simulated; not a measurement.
{"material": "amorphous Al₇₃Y₂₁Si₆ oxynitride with 31% N", "family": "silicate glasses and oxynitrides", "design": {"base": "Al", "second": "Si", "second_percent": 6, "third": "Y", "third_percent": 21, "fourth": null, "fourth_percent": 0, "nitrogen": 31}, "nominal_atomic_percent": {"Al": 31.4, "N": 17.66, "O": 39.32, "Si": 2.58, "Y": 9.03}, "method": "The learned potential PET-MAD-S 1.6 cooled 6 melts of about 100 atoms (starting temperature 3400 to 4000 K) at 75 to 87 K/ps, with its pressure corrected to DFT's, to 45% of their starting temperature, and then to 300 K in a few ps. r²SCAN+rVV10 then relaxed each glass's atoms and volume at 0 K. Springs kept the hot anions from pairing. So fast a quench leaves more disorder than a real glass has, and the composition may really crystallise or unmix. VASP then calculated the cells in r²SCAN+rVV10 at one k-point, without spin. A cell counts as relaxed if no force is over 0.15 eV/Å. A learned potential proposes how the ions follow a strain or a field, and directions in which it slides are pinned. That can leave one cell's modulus a fifth too high. The moduli are Voigt's averages, an upper bound. Neighbours are counted within 1.32 times the cation's usual distance to its three nearest anions, and their means are over the cations. The mean bond length averages each kind of bond's median. The formation energy is from the elements' crystals and molecules, whose runs had their own cutoff and k-meshes, with no correction. The electrons' responses are plain r²SCAN's. The spectrum is of independent electrons on a finer mesh, with the empty bands raised by HSE06's shift. Tauc's line is fitted where α is 30,000 to 200,000 per cm, and no gap is given where it ends well below the cells' lowest transitions. The index is at 633 nm, from ε∞ in a finite field, with that spectrum's dispersion.", "check_against_measurements": {"summary": "Against measurements on dense films and bulk glasses of oxides and oxynitrides, this method's mean error, and its root-mean-square error in a change, were: density 1% low and 5% (45 cases); Young's modulus 18% low and 21% (29 cases); index 1% high and 3% (34 cases); dielectric constant κ 3% low and 37% (76 cases); Tauc gap 13% low and 23% (31 cases, and 1 with no value). Over amorphous materials of all sorts, they were 1% high and 2% for 50 bond lengths, and 1% high and 13% for 53 coordination numbers. No formation energy or thermal conductivity was compared.", "properties": {"density": {"bar": "met", "least_change_taken_as_resolved": "12%"}, "Young's modulus": {"bar": "missed, with an error in a change of 21% (23% among films), against a bar of 11% and 64% for predicting no change", "least_change_taken_as_resolved": "26%"}, "refractive index": {"bar": "missed, with an error in a change of 4.1% among films, against a bar of 3.5% and 19% for predicting no change", "least_change_taken_as_resolved": "7%"}, "dielectric constant κ": {"bar": "missed, with an error in a change of 37% (45% among films), against a bar of 15% and 90% for predicting no change", "least_change_taken_as_resolved": "45%"}, "Tauc gap": {"bar": "missed, with an error in a change of 23%, against a bar of 9% and 39% for predicting no change", "least_change_taken_as_resolved": "26%"}, "mean bond length": {"bar": "missed, with an error in a change of 2.7% among films, against a bar of 2% and 22% for predicting no change", "least_change_taken_as_resolved": "4%"}, "mean coordination number": {"bar": "missed, with an error in a change of 13% (15% among films), against a bar of 10% and 69% for predicting no change", "least_change_taken_as_resolved": "17%"}}}, "density_g_per_cm3": {"mean": 3.607, "standard_error": 0.019, "cells": 6}, "youngs_modulus_gpa": {"mean": 146.763, "standard_error": 5.853, "cells": 6}, "refractive_index": {"mean": 1.891, "standard_error": 0.006, "cells": 4}, "static_dielectric_constant": {"mean": 11.18, "standard_error": 0.224, "cells": 4}, "tauc_gap_ev": {"mean": 4.616, "standard_error": 0.092, "cells": 4}, "mean_coordination": {"mean": 4.612, "standard_error": 0.023, "cells": 6}, "mean_bond_length_angstrom": {"mean": 1.964, "standard_error": 0.002, "cells": 6}, "formation_energy_ev_per_atom": {"mean": -2.7, "standard_error": 0.008, "cells": 6}, "reuss_lower_bound_on_youngs_modulus_gpa": 134.226, "neighbours": {"Al": {"N": {"number": 1.569, "median_distance_angstrom": 1.87}, "O": {"number": 2.622, "median_distance_angstrom": 1.796}}, "N": {"Al": {"number": 2.783, "median_distance_angstrom": 1.87}, "Si": {"number": 0.321, "median_distance_angstrom": 1.721}, "Y": {"number": 0.858, "median_distance_angstrom": 2.387}}, "O": {"Al": {"number": 2.089, "median_distance_angstrom": 1.796}, "Si": {"number": 0.127, "median_distance_angstrom": 1.65}, "Y": {"number": 1.047, "median_distance_angstrom": 2.325}}, "Si": {"N": {"number": 2.125, "median_distance_angstrom": 1.721}, "O": {"number": 1.875, "median_distance_angstrom": 1.65}}, "Y": {"N": {"number": 1.685, "median_distance_angstrom": 2.387}, "O": {"number": 4.574, "median_distance_angstrom": 2.325}}}, "spectrum": {"note": "Near and below the gap it includes the defect states that so fast a quench leaves.", "photon_energy_ev": [3.6, 4.1, 4.6, 5.1, 5.6, 6.1, 6.6, 7.1, 7.6], "epsilon_2": [0.0, 0.006, 0.043, 0.172, 0.454, 0.937, 1.447, 1.919, 2.511]}, "notes_on_the_results": {"remarks": ["HSE06's highest filled and lowest empty levels at Γ, which may be a defect's, lie 4.32, 4.09, 3.80, 4.27 eV apart in the cells. It puts the six levels on each side of the gap 0.95 eV further apart, on average, than r²SCAN does.", "Tauc's line is fitted to the cells' mean r²SCAN spectrum of independent electrons, raised by that much, where α is 30,000 to 200,000 cm⁻¹. α first reaches 10,000 cm⁻¹ at 4.80 eV and 100,000 cm⁻¹ at 5.95 eV.", "The cells' own indices are 1.888, 1.874, 1.896, 1.904, and those cells' mean density is 3.634 g/cm³."]}, "run_times": ["melt and quench on the learned potential PET-MAD-S 1.6 (with VASP's single points, to correct its pressure), 6 runs (100 atoms): 2,697 to 6,159 s each on 4 vCPUs (AMD EPYC, Intel Xeon).", "r²SCAN+rVV10 relaxation in VASP, 6 runs (100 atoms): 226 to 430 s each on 16 vCPUs (AMD EPYC, Intel Xeon).", "r²SCAN response to a field in VASP, 4 runs (100 atoms): 1,004 to 1,939 s each on 16 vCPUs (AMD EPYC, Intel Xeon).", "r²SCAN+rVV10 force constants in VASP, 4 runs (100 atoms): 459 to 830 s each on 16 vCPUs (AMD EPYC, Intel Xeon).", "r²SCAN+rVV10 elastic constants in VASP, 6 runs (100 atoms): 644 to 913 s each on 16 vCPUs (AMD EPYC, Intel Xeon).", "HSE06 levels in VASP, 4 runs (100 atoms): 139 to 215 s each on 16 vCPUs (AMD EPYC).", "r²SCAN optical spectrum in VASP, 4 runs (100 atoms): 428 to 762 s each on 16 vCPUs (AMD EPYC, Intel Xeon)."]}